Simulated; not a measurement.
{"formula": "Nb2FeRu5B2", "space_group": "P4/mbm", "property": "Mössbauer parameters", "of": {"nucleus": "99Ru"}, "method": {"name": "r²SCAN", "program": "dft", "known_error": "In our tests its isomer shifts missed 11 measured ones by 0.06 mm/s on average, of a range of 1.9."}, "notes": ["The parameters are for atoms at rest. Velocities are for the γ ray of 89.4 keV. The coupling is eQVzz, for the excited level's tabulated quadrupole moment Q of +231 mb (Stone, IAEA, INDC(NDS)-0833, 2021). A site's number counts its element's sites in the structure's order.", "The hyperfine field rests on the calculated magnetic order, leaves out its orbital and dipolar parts, which can be as large, and isn't given as a value. In our tests on two oxides, with parallel spins, it was 0.9 and 2.9 times the measured one.", "The isomer shift is against Ru metal, from the density at the nucleus by a straight line that is fitted to the measured shifts of 11 sites. Four of those are complex ions, which we calculated in salts of our own choice. We haven't compared this nucleus's calculated couplings with measured ones.", "The gradients are those of the magnetic state, whose order, uneven filling of the orbitals or slight distortion can give a site a gradient or an asymmetry that the structure's symmetry forbids.", "The remaining notes are on the crystal's structure and ground state.", "r²SCAN can give a metal moments that are too large, or that the real one lacks, and can choose the wrong order."], "values": {"sites": {"Ru1": {"isomer_shift_mm_per_s": -0.07, "quadrupole_coupling_mm_per_s": -0.4, "Vzz_1e21_V_per_m2": -5.14, "asymmetry": 0.8, "Vzz_axis": "at right angles to c", "contact_hyperfine_field_T": null}, "Ru2": {"isomer_shift_mm_per_s": -0.14, "quadrupole_coupling_mm_per_s": -0.14, "Vzz_1e21_V_per_m2": -1.85, "asymmetry": 0.31, "Vzz_axis": "at right angles to c", "contact_hyperfine_field_T": null}}, "mean_isomer_shift_mm_per_s": -0.12}, "structure": {"cell": {"a": 9.225, "c": 2.984}, "sites": [["Nb", "4g", 0.1764, 0.6764, 0], ["Fe", "2a", 0, 0, 0], ["Ru", "2c", 0, 0.5, 0.5], ["Ru", "8j", 0.0713, 0.2141, 0.5], ["B", "4g", 0.3752, 0.8752, 0]], "relaxed_in": "r²SCAN", "starting_structure": "a calculated one from the Alexandria database"}, "ground_state": {"method": "r²SCAN", "program": "dft", "energy_above_hull_meV_per_atom": 0, "magnetic_order": "antiferromagnetic"}, "notes_on_the_results": {"notes": ["At Ru1 the calculation gives a contact hyperfine field of zero.", "At Ru2 the calculation gives a contact hyperfine field of size 15.5 T.", "By Löwdin's projections, Ru1's d orbitals hold 7.21 electrons, and dxy + dx²−y² − (dxz + dyz)/2 − dz² is +0.12, with z along the axis of Vzz; Ru2's d orbitals hold 7.30 electrons, and dxy + dx²−y² − (dxz + dyz)/2 − dz² is −0.02, with z along the axis of Vzz. These counts move charge from anions to cations, so they compare only between sites with like neighbours, and to about 0.03 electron. A positive imbalance makes Vzz more positive, but uneven p orbitals, which aren't counted, often outweigh it."]}, "run_times": {"this_property": ["r²SCAN single point with electric field gradients, 2 runs (20 atoms, spin-polarised): 49 s (352 k-points) and 59 s (700 k-points) on 16 vCPUs.", "r²SCAN single point (20 atoms, 352 k-points, spin-polarised): 42 s on 16 vCPUs (AMD EPYC).", "Together these used 40 vCPU-minutes."]}}